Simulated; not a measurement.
{"formula": "Sr2Ga5Ge3", "space_group": "P-4m2", "property": "relaxed structure and formation energy", "method": {"name": "r²SCAN", "program": "dft", "known_error": "On alloys and other crystals with few anions or none in our tests, it missed measured formation enthalpies by 0.05 eV per atom and volumes by 1.5% on average. Its competing phases and elements may have used any of our builds. Put on one zero, their energies agreed within 0.13 meV per atom in nine of ten, but about one magnetic run in fifty ended in another state."}, "notes": ["A learned potential took the relaxation's first steps, and DFT finished it. No distortion of lower symmetry was looked for, except any that an order of spins or orbitals brings, so the crystal may be unstable against one.", "The hull is built from a list of measured and predicted phases of these elements, in the same method. Most of those were relaxed by a learned potential and then loosely by DFT, which in a few left the potential's cell as it was.", "The states at the Fermi level are averaged over about 0.1 eV.", "A label such as Ga1 counts that element's sites, in the structure's order.", "The formation energy is relative to fcc Sr (ferromagnetic in r²SCAN, unlike the real metal; the moments lower that metal by about 8 meV per Sr atom), α-Ga and diamond Ge.", "Our list of phases has no other structure of this formula, so none was compared."], "values": {"formation_energy_eV_per_atom": -0.355, "energy_above_hull_meV_per_atom": 85, "cohesive_energy_eV_per_atom": 3.3, "band_gap_eV": 0.0, "states_at_fermi_level_per_eV_per_atom": 0.25, "unenhanced_sommerfeld_coefficient_mJ_per_K2_per_mol_of_atoms": 0.59, "density_g_per_cm3": 5.66, "volume_Å3_per_atom": 21.75, "magnetic_order": "none", "dimensions_of_bonding": 3, "is_polar": false, "nearest_neighbours_Å": {"Ga–Ge": 2.54, "Ge–Ge": 2.63, "Ga–Ga": 2.65, "Sr–Ga": 3.39}, "neighbours": {"Sr": "11 Ga at 3.39 to 3.71 Å and 7 Ge (2 at 3.44, 4 at 3.56 and 1 at 3.72 Å)", "Ga1 and Ga2": "4 Ga at 2.65 Å and 4 Sr at 3.39 Å [4 more Ga at 3.30 Å]", "Ga3": "4 Ge at 2.63 Å and 4 Sr at 3.44 Å [4 more Ge at 3.30 Å]", "Ga4": "1 Ge at 2.54 Å, 4 Ga at 2.65 Å and 5 Sr (4 at 3.52 and 1 at 3.71 Å)", "Ge1": "4 Ge at 2.63 Å, 4 Ga at 3.30 Å and 4 Sr at 3.44 Å", "Ge2": "3 Ga (1 at 2.54 and 2 at 2.63 Å), 2 Ge at 2.63 Å and 5 Sr (4 at 3.56 and 1 at 3.72 Å)"}, "lowest_mixture_of_other_formulas": [{"formula": "SrGa4", "space_group": "I4/mmm", "share_of_atoms": 0.375, "formation_energy_eV_per_atom": -0.479, "structure_is_from": "the Materials Project"}, {"formula": "Sr3Ga4Ge6", "space_group": "C2/m", "share_of_atoms": 0.325, "formation_energy_eV_per_atom": -0.468, "structure_is_by_analogy": true}, {"formula": "SrGa2Ge3", "space_group": "Cmc2_1", "share_of_atoms": 0.3, "formation_energy_eV_per_atom": -0.362, "structure_is_by_analogy": true}], "energy_above_that_mixture_meV_per_atom": 85}, "structure": {"cell": {"a": 4.672, "c": 9.964}, "sites": [["Sr", "2g", 0, 0.5, 0.2469], ["Ga", "1a", 0, 0, 0], ["Ga", "1b", 0.5, 0.5, 0], ["Ga", "1c", 0.5, 0.5, 0.5], ["Ga", "2g", 0, 0.5, 0.8748], ["Ge", "1d", 0, 0, 0.5], ["Ge", "2g", 0, 0.5, 0.6203]], "relaxed_in": "r²SCAN", "before_relaxation": {"source": "a calculated one from the Alexandria database", "space_group": "P-4m2", "cell": {"a": 4.715, "c": 10.11}, "sites": [["Sr", "2g", 0, 0.5, 0.2465], ["Ga", "1a", 0, 0, 0], ["Ga", "1b", 0.5, 0.5, 0], ["Ga", "1c", 0.5, 0.5, 0.5], ["Ga", "2g", 0, 0.5, 0.8743], ["Ge", "1d", 0, 0, 0.5], ["Ge", "2g", 0, 0.5, 0.6188]]}}, "notes_on_the_results": {"notes": ["No moments survive from a start with parallel spins."]}, "run_times": {"relaxation_and_ground_state": ["The learned potential PET-MAD, first guess at the structure, which DFT may not use (10 atoms): 13 s on 4 vCPUs (AMD EPYC).", "r²SCAN single point, 4 runs (10 atoms): from 10 s (144 k-points, light settings) to 22 s (432 k-points) on 4 vCPUs (AMD EPYC), summing to 65 s.", "r²SCAN relaxation (10 atoms, 192 k-points, 6 steps): 11 s on 16 vCPUs (AMD EPYC).", "r²SCAN single point with band energies (10 atoms, 196 k-points, bands at 121 k-points): 16 s on 16 vCPUs (AMD EPYC).", "Together these used 12 vCPU-minutes."]}}